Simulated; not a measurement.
{"material": "amorphous Ba₀.₆Si₀.₄O₁.₄ on GaAs", "family": "amorphous insulators on silicon, germanium and other cubic channels", "design": {"channel": "GaAs", "host": "Ba", "guest": "Si", "share": 0.4, "nitrogen": 0}, "what": "one cell of amorphous Ba₀.₆Si₀.₄O₁.₄", "formula": "Ba25O59Si17", "method": "Quenched from the melt with the learned potential PET-MAD, which also gave the vibrations, and relaxed with its cell in r²SCAN (our DFT code). The gap with vibrations is from one snapshot, so its difference from the gap at rest is noisy. A gap is at Γ. It passes over one filled level for every 20 anions, and up to as many empty ones that are spread over fewer than ten atoms. The optical permittivity is from r²SCAN in VASP.", "check_against_measurements": {"summary": "This method failed its check, against internal photoemission from one group on 12 channels and photoemission from seven groups on silicon. Between channels, a change in the insulator's conduction edge over the channel's valence edge was 0.68 eV off (root mean square), where 0.5 was allowed and predicting no change gives 0.70. A change of insulator was 0.69 eV off for electrons, against 0.64, and 0.87 for holes, against 0.92. Without silica, both were about twice as far off as predicting no change. Against internal photoemission, the conduction edges of insulators other than silica lay 0.5 eV too low on silicon, on average, and 0.5 eV too high on germanium. Barriers for holes were 0.7 eV too high on average, and Al₂O₃'s and HfO₂'s on silicon 0.9 to 2.3 eV too high. Nine of the alloy channels weren't compared, SiGe among them. The channel's gap, which the barrier for electrons subtracts, is unchecked, as are the density, the permittivity and the bonds.", "properties": {}}, "caveats": ["By our own rule, a cell is partly crystallised if its cations' strongest Bragg peak is over half a perfect crystal's. Glassy ones have 0.15 to 0.4 of it, and some lie between.", "The hybrid's gaps of these glasses can miss those of real films by about 2 eV either way. Silica's is 9.9 eV against a measured 8.9 (Afanas'ev and Stesmans, 2000)."], "quench_ps": 13.8, "partly_crystallised": false, "density_g_cm3": 4.301, "optical_permittivity_zz": 2.81, "gap_ev": {"r2scan": 3.491, "hse06": 4.405, "dielectric_dependent_pbe0": 6.008, "dielectric_dependent_pbe0_with_vibrations": 5.7}, "cations": {"Ba": {"anions_around": 6.24, "median_bond_angstrom": 2.737}, "Si": {"anions_around": 4.0, "median_bond_angstrom": 1.625}}, "largest_force_left_ev_angstrom": 0.021, "structure_from_learned_potential": {"lattice_angstrom": [[12.343, 0.0, 0.0], [0.0, 12.343, 0.0], [0.0, 0.0, 12.343]], "sites_fractional": [["Ba", 0.721, 0.9612, 0.7942], ["Ba", 0.4853, 0.4657, 0.2435], ["O", 0.4278, 0.5139, 0.9015], ["Si", 0.5111, 0.7746, 0.6728], ["Si", 0.5973, 0.651, 0.4811], ["O", 0.833, 0.6601, 0.2312], ["O", 0.9352, 0.0116, 0.7536], ["Ba", 0.156, 0.3053, 0.4077], ["O", 0.1859, 0.2962, 0.1886], ["O", 0.6005, 0.0443, 0.1524], ["Ba", 0.8254, 0.4577, 0.1118], ["O", 0.0207, 0.9854, 0.0443], ["O", 0.1378, 0.5177, 0.4748], ["Si", 0.039, 0.541, 0.9909], ["Si", 0.4304, 0.2038, 0.8267], ["Ba", 0.2704, 0.6661, 0.0694], ["Si", 0.9311, 0.1608, 0.4508], ["Si", 0.6523, 0.2089, 0.7142], ["O", 0.8339, 0.2609, 0.0728], ["O", 0.4879, 0.6343, 0.4127], ["Ba", 0.651, 0.208, 0.0034], ["O", 0.9473, 0.2777, 0.5081], ["O", 0.2854, 0.8251, 0.2209], ["O", 0.2904, 0.4194, 0.0432], ["O", 0.6931, 0.501, 0.2839], ["Si", 0.514, 0.0652, 0.2533], ["O", 0.0053, 0.6214, 0.0864], ["O", 0.3654, 0.3091, 0.8832], ["Ba", 0.7547, 0.944, 0.4161], ["O", 0.4956, 0.3596, 0.0496], ["Ba", 0.569, 0.4786, 0.7256], ["Ba", 0.036, 0.6332, 0.3094], ["O", 0.8155, 0.1518, 0.3889], ["Ba", 0.0785, 0.7522, 0.7942], ["Si", 0.7694, 0.6011, 0.3277], ["O", 0.1624, 0.834, 0.9632], ["O", 0.1934, 0.5131, 0.2106], ["O", 0.4833, 0.1905, 0.2573], ["O", 0.1948, 0.8368, 0.4826], ["Si", 0.1385, 0.9597, 0.9931], ["Ba", 0.3739, 0.9428, 0.8468], ["O", 0.7679, 0.5336, 0.7749], ["O", 0.0414, 0.8945, 0.6146], ["O", 0.5508, 0.0004, 0.3601], ["Ba", 0.8749, 0.7878, 0.0695], ["Si", 0.8295, 0.593, 0.8742], ["O", 0.7487, 0.0102, 0.004], ["O", 0.931, 0.5081, 0.9159], ["O", 0.7843, 0.9459, 0.2071], ["Si", 0.3297, 0.9123, 0.1356], ["Ba", 0.1807, 0.9954, 0.3472], ["O", 0.7468, 0.1914, 0.8056], ["Ba", 0.1945, 0.4275, 0.7928], ["Ba", 0.558, 0.6867, 0.9655], ["O", 0.0276, 0.1408, 0.3631], ["O", 0.4194, 0.8637, 0.6392], ["Ba", 0.9089, 0.1141, 0.1873], ["O", 0.7527, 0.6068, 0.9795], ["O", 0.5441, 0.2611, 0.784], ["Ba", 0.1518, 0.1139, 0.6817], ["O", 0.2315, 0.9931, 0.0914], ["O", 0.6917, 0.6944, 0.3919], ["O", 0.596, 0.7585, 0.564], ["O", 0.1338, 0.5842, 0.914], ["O", 0.683, 0.3069, 0.6326], ["O", 0.36, 0.1485, 0.733], ["O", 0.4651, 0.625, 0.1407], ["Ba", 0.8931, 0.3534, 0.709], ["Si", 0.0677, 0.8227, 0.503], ["Ba", 0.7513, 0.3601, 0.445], ["Si", 0.0876, 0.5742, 0.581], ["O", 0.8824, 0.7084, 0.8395], ["O", 0.4598, 0.6545, 0.6853], ["O", 0.3984, 0.8579, 0.0398], ["O", 0.0775, 0.4242, 0.047], ["O", 0.9964, 0.8531, 0.3996], ["O", 0.9357, 0.0633, 0.5439], ["O", 0.6143, 0.0959, 0.6615], ["O", 0.1685, 0.036, 0.8898], ["O", 0.2485, 0.135, 0.4861], ["Ba", 0.4376, 0.0608, 0.5415], ["Ba", 0.319, 0.6823, 0.5295], ["Ba", 0.8255, 0.6642, 0.6091], ["Si", 0.4047, 0.4083, 0.9707], ["O", 0.8255, 0.8882, 0.6119], ["O", 0.648, 0.8362, 0.0874], ["O", 0.9876, 0.5208, 0.6435], ["O", 0.0667, 0.2714, 0.7757], ["O", 0.857, 0.5521, 0.4129], ["O", 0.1824, 0.6035, 0.6678], ["Ba", 0.9567, 0.1501, 0.9092], ["Ba", 0.5171, 0.7807, 0.2517], ["O", 0.5718, 0.8145, 0.7822], ["Ba", 0.3405, 0.1877, 0.0955], ["Si", 0.1844, 0.412, 0.1297], ["Si", 0.6943, 0.9562, 0.111], ["Si", 0.928, 0.9652, 0.6333], ["O", 0.0379, 0.6966, 0.54], ["O", 0.4004, 0.0024, 0.2074], ["O", 0.6451, 0.5463, 0.5413], ["O", 0.4578, 0.119, 0.9223]]}, "structure_after_r2scan": {"lattice_angstrom": [[12.704, 0.024, 0.012], [0.024, 11.945, -0.385], [0.012, -0.385, 12.362]], "sites_fractional": [["Ba", 0.7264, 0.9587, 0.8008], ["Ba", 0.4925, 0.4549, 0.2412], ["O", 0.4108, 0.5209, 0.9035], ["Si", 0.5127, 0.7708, 0.6778], ["Si", 0.6007, 0.6483, 0.4862], ["O", 0.8277, 0.6613, 0.2355], ["O", 0.9368, 0.0375, 0.7575], ["Ba", 0.1485, 0.3038, 0.3982], ["O", 0.1785, 0.2927, 0.1742], ["O", 0.5917, 0.0505, 0.1542], ["Ba", 0.8247, 0.4599, 0.1087], ["O", 0.0267, 0.975, 0.0408], ["O", 0.1381, 0.5168, 0.4714], ["Si", 0.0334, 0.5373, 0.9867], ["Si", 0.4321, 0.1944, 0.8133], ["Ba", 0.2794, 0.6627, 0.0674], ["Si", 0.9304, 0.1612, 0.4467], ["Si", 0.6477, 0.1961, 0.6965], ["O", 0.8409, 0.2555, 0.0694], ["O", 0.4937, 0.6307, 0.4181], ["Ba", 0.6523, 0.204, 0.0051], ["O", 0.9496, 0.2867, 0.499], ["O", 0.3088, 0.8265, 0.2356], ["O", 0.288, 0.4121, 0.0375], ["O", 0.6935, 0.4975, 0.2806], ["Si", 0.508, 0.0868, 0.2538], ["O", 0.9918, 0.6135, 0.0888], ["O", 0.369, 0.3057, 0.8703], ["Ba", 0.7277, 0.9701, 0.4435], ["O", 0.4939, 0.3631, 0.0368], ["Ba", 0.5788, 0.472, 0.7218], ["Ba", 0.029, 0.6304, 0.311], ["O", 0.8174, 0.1527, 0.3858], ["Ba", 0.0687, 0.7538, 0.7962], ["Si", 0.7673, 0.6015, 0.3294], ["O", 0.1849, 0.851, 0.9371], ["O", 0.1838, 0.5199, 0.1979], ["O", 0.4861, 0.2184, 0.2517], ["O", 0.2053, 0.8454, 0.5069], ["Si", 0.1483, 0.9669, 0.0025], ["Ba", 0.3707, 0.931, 0.8486], ["O", 0.7748, 0.527, 0.7648], ["O", 0.0412, 0.9113, 0.6162], ["O", 0.5404, 0.0273, 0.3621], ["Ba", 0.8615, 0.7844, 0.0756], ["Si", 0.8291, 0.5876, 0.8707], ["O", 0.7461, 0.9994, 0.02], ["O", 0.9293, 0.5014, 0.9088], ["O", 0.7637, 0.9477, 0.2255], ["Si", 0.3358, 0.915, 0.1474], ["Ba", 0.1793, 0.9882, 0.3479], ["O", 0.7192, 0.1821, 0.8035], ["Ba", 0.2037, 0.4342, 0.7912], ["Ba", 0.5552, 0.6837, 0.9676], ["O", 0.0229, 0.1285, 0.3597], ["O", 0.4201, 0.8556, 0.6418], ["Ba", 0.8991, 0.0991, 0.1835], ["O", 0.7494, 0.5982, 0.9735], ["O", 0.5286, 0.248, 0.7437], ["Ba", 0.157, 0.1112, 0.6745], ["O", 0.225, 0.9798, 0.1155], ["O", 0.6913, 0.6953, 0.4003], ["O", 0.6015, 0.7594, 0.5755], ["O", 0.1243, 0.591, 0.9171], ["O", 0.6896, 0.2974, 0.6267], ["O", 0.3539, 0.1237, 0.7339], ["O", 0.4646, 0.6226, 0.1416], ["Ba", 0.8997, 0.3427, 0.7023], ["Si", 0.0806, 0.8265, 0.5119], ["Ba", 0.7487, 0.3583, 0.4395], ["Si", 0.0906, 0.5741, 0.5824], ["O", 0.8777, 0.7096, 0.8482], ["O", 0.4661, 0.6452, 0.6826], ["O", 0.3984, 0.8607, 0.0448], ["O", 0.0792, 0.4157, 0.0296], ["O", 0.0264, 0.8433, 0.3976], ["O", 0.9257, 0.073, 0.5457], ["O", 0.6264, 0.0776, 0.6297], ["O", 0.1854, 0.0731, 0.9349], ["O", 0.2429, 0.1425, 0.489], ["Ba", 0.4268, 0.0504, 0.5431], ["Ba", 0.3219, 0.6756, 0.532], ["Ba", 0.8304, 0.6623, 0.6073], ["Si", 0.4007, 0.4084, 0.9647], ["O", 0.8322, 0.8927, 0.6194], ["O", 0.6391, 0.8295, 0.0967], ["O", 0.9925, 0.522, 0.6428], ["O", 0.0768, 0.2782, 0.7707], ["O", 0.8544, 0.5523, 0.4105], ["O", 0.1847, 0.6041, 0.6689], ["Ba", 0.994, 0.1786, 0.9275], ["Ba", 0.5202, 0.7796, 0.2624], ["O", 0.5649, 0.8176, 0.7912], ["Ba", 0.3313, 0.1808, 0.0747], ["Si", 0.1798, 0.4098, 0.118], ["Si", 0.6837, 0.9543, 0.1237], ["Si", 0.9278, 0.9796, 0.6379], ["O", 0.044, 0.7019, 0.5506], ["O", 0.3962, 0.0235, 0.2098], ["O", 0.6486, 0.5407, 0.54], ["O", 0.4723, 0.1186, 0.9083]]}, "run_times": ["r²SCAN and HSE06 on the channel's crystal in our DFT code (8 atoms): 46 s on 16 vCPUs (Intel Xeon).", "melt, quench and vibrations of the glass with PET-MAD, 6 runs (101 atoms): 2,441 to 2,555 s each on 4 vCPUs (AMD EPYC).", "r²SCAN relaxation of the glass in our DFT code, 6 runs (101 atoms): 226 to 687 s each on 16 vCPUs (AMD EPYC, Intel Xeon).", "levels of the glass in our DFT code, once with HSE06 and twice with dielectric-dependent PBE0, 6 runs (101 atoms): 217 to 261 s each on 16 vCPUs (AMD EPYC).", "melt and quench of the insulator on the channel with PET-MAD, 10 runs (227 atoms): 557 to 1,457 s each on 16 vCPUs (AMD EPYC, Intel Xeon).", "r²SCAN relaxation of the stack in our DFT code, 10 runs (227 atoms): 306 to 691 s each on 16 vCPUs (Intel Xeon)."]}